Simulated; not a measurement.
{"material": "amorphous Si₈₁K₁₃Ti₆ oxide", "family": "silicate glasses and oxynitrides", "design": {"base": "Si", "second": "Ti", "second_percent": 6, "third": "K", "third_percent": 13, "fourth": null, "fourth_percent": 0, "nitrogen": 0}, "nominal_atomic_percent": {"K": 4.63, "O": 64.35, "Si": 28.88, "Ti": 2.14}, "method": "One cell of this glass, which learned potentials quenched from the melt and DFT then relaxed. One cell's values scatter about the glass's. Springs kept the hot anions from pairing. So fast a quench leaves more disorder than a real glass has, and the composition may really crystallise or unmix. VASP then calculated the cells in r²SCAN+rVV10 at one k-point, without spin. A cell counts as relaxed if no force is over 0.15 eV/Å. A learned potential proposes how the ions follow a strain or a field, and directions in which it slides are pinned. That can leave one cell's modulus a fifth too high. The moduli are Voigt's averages, an upper bound. Neighbours are counted within 1.32 times the cation's usual distance to its three nearest anions, and their means are over the cations. The mean bond length averages each kind of bond's median. The formation energy is from the elements' crystals and molecules, whose runs had their own cutoff and k-meshes, with no correction. The electrons' responses are plain r²SCAN's. The spectrum is of independent electrons on a finer mesh, with the empty bands raised by HSE06's shift. Tauc's line is fitted where α is 30,000 to 200,000 per cm, and no gap is given where it ends well below the cells' lowest transitions. The index is at 633 nm, from ε∞ in a finite field, with that spectrum's dispersion.", "check_against_measurements": {"summary": "Against measurements on dense films and bulk glasses of oxides and oxynitrides, this method's mean error, and its root-mean-square error in a change, were: density 1% low and 5% (45 cases); Young's modulus 18% low and 21% (29 cases); index 1% high and 3% (34 cases); dielectric constant κ 3% low and 37% (76 cases); Tauc gap 13% low and 23% (31 cases, and 1 with no value). Over amorphous materials of all sorts, they were 1% high and 2% for 50 bond lengths, and 1% high and 13% for 53 coordination numbers. No formation energy or thermal conductivity was compared.", "properties": {"density": {"bar": "met", "least_change_taken_as_resolved": "12%"}, "Young's modulus": {"bar": "missed, with an error in a change of 21% (23% among films), against a bar of 11% and 64% for predicting no change", "least_change_taken_as_resolved": "26%"}, "refractive index": {"bar": "missed, with an error in a change of 4.1% among films, against a bar of 3.5% and 19% for predicting no change", "least_change_taken_as_resolved": "7%"}, "dielectric constant κ": {"bar": "missed, with an error in a change of 37% (45% among films), against a bar of 15% and 90% for predicting no change", "least_change_taken_as_resolved": "57%"}, "Tauc gap": {"bar": "missed, with an error in a change of 23%, against a bar of 9% and 39% for predicting no change", "least_change_taken_as_resolved": "26%"}, "mean bond length": {"bar": "missed, with an error in a change of 2.7% among films, against a bar of 2% and 22% for predicting no change", "least_change_taken_as_resolved": "4%"}, "mean coordination number": {"bar": "missed, with an error in a change of 13% (15% among films), against a bar of 10% and 69% for predicting no change", "least_change_taken_as_resolved": "17%"}}}, "atoms_in_the_cell": {"K": 6, "O": 65, "Si": 29, "Ti": 2}, "density_g_per_cm3": 2.307, "youngs_modulus_gpa": 40.55, "mean_coordination": 4.351, "mean_bond_length_angstrom": 1.934, "formation_energy_ev_per_atom": -2.929, "static_dielectric_constant": 5.641, "refractive_index": 1.502, "bulk_modulus_gpa": 25.763, "shear_modulus_gpa": 16.382, "electronic_dielectric_constant": 2.225, "hse06_gap_between_levels_at_gamma_ev": 4.179, "failures": [], "structure_from_the_learned_potential": {"cubic_cell_side_angstrom": 11.658, "positions_angstrom": {"K": [[0.742, 9.935, 2.666], [5.504, 9.519, 4.449], [2.693, 10.092, 7.04], [10.52, 1.678, 10.425], [8.077, 11.424, 0.493], [8.383, 4.546, 9.327]], "O": [[4.871, 10.434, 0.353], [5.747, 3.844, 0.086], [0.117, 3.546, 3.197], [4.08, 0.679, 2.019], [10.746, 0.892, 3.101], [10.323, 9.628, 7.156], [6.28, 6.04, 3.146], [9.453, 3.853, 6.266], [7.938, 1.754, 6.334], [9.778, 7.783, 9.063], [2.746, 5.941, 6.15], [10.352, 5.119, 1.329], [11.106, 2.541, 7.523], [10.698, 10.692, 0.453], [6.934, 2.125, 1.946], [8.27, 0.633, 3.688], [5.471, 10.052, 6.96], [3.808, 5.51, 0.966], [7.368, 5.176, 5.446], [8.325, 3.268, 3.906], [8.993, 1.971, 8.386], [1.582, 1.275, 2.717], [0.687, 9.599, 5.385], [1.875, 2.369, 8.132], [3.159, 3.123, 1.747], [4.093, 2.98, 9.216], [11.457, 2.606, 1.081], [2.694, 5.145, 3.379], [9.936, 10.51, 4.639], [3.55, 9.81, 2.683], [2.386, 1.485, 10.6], [10.858, 7.304, 2.675], [1.789, 4.004, 10.213], [4.201, 7.522, 8.189], [6.904, 0.19, 8.383], [0.148, 8.705, 10.465], [6.056, 1.861, 4.384], [3.908, 8.358, 10.652], [9.598, 5.563, 4.212], [7.876, 9.414, 8.111], [0.385, 6.218, 4.753], [2.347, 11.017, 0.566], [5.869, 9.868, 9.647], [3.367, 10.793, 9.828], [8.417, 6.978, 1.957], [8.117, 2.596, 11.272], [6.513, 2.807, 8.362], [0.734, 11.197, 10.096], [6.231, 6.402, 0.565], [11.487, 5.981, 10.07], [3.515, 2.176, 4.19], [5.034, 4.277, 4.692], [5.036, 4.84, 7.598], [10.23, 1.301, 5.586], [2.269, 6.518, 9.546], [0.817, 4.797, 7.979], [1.309, 3.523, 5.776], [4.719, 5.853, 10.211], [9.906, 10.341, 9.629], [10.005, 7.342, 0.027], [7.754, 4.522, 1.501], [5.359, 6.815, 5.435], [10.139, 8.009, 5.151], [4.6, 2.468, 6.572], [1.272, 4.927, 1.211]], "Si": [[6.024, 5.561, 4.653], [7.178, 3.202, 0.705], [10.809, 7.448, 10.285], [7.173, 5.98, 1.808], [11.178, 10.233, 10.699], [2.546, 2.699, 9.563], [7.482, 1.582, 7.872], [11.584, 4.16, 1.651], [10.807, 9.465, 5.603], [3.13, 1.792, 2.664], [10.637, 6.806, 4.241], [3.721, 10.803, 1.504], [9.439, 9.302, 8.451], [4.54, 9.861, 10.524], [4.822, 2.69, 4.98], [9.937, 6.692, 1.487], [7.401, 1.993, 3.505], [0.138, 1.97, 2.599], [9.764, 0.415, 4.332], [2.758, 4.682, 1.84], [5.116, 5.338, 0.032], [2.193, 11.532, 10.7], [8.723, 4.429, 4.964], [3.78, 7.076, 9.692], [6.462, 10.268, 8.146], [5.031, 3.255, 7.933], [0.82, 3.292, 7.296], [1.191, 5.33, 9.456], [9.607, 2.265, 6.783]], "Ti": [[4.327, 6.308, 6.851], [1.728, 5.081, 4.922]]}}, "structure_relaxed_by_dft": {"cubic_cell_side_angstrom": 11.629, "positions_angstrom": {"K": [[0.729, 9.844, 2.589], [5.716, 9.523, 4.432], [2.684, 10.314, 6.743], [10.535, 1.706, 10.379], [7.875, 11.418, 0.006], [8.455, 4.573, 9.209]], "O": [[4.878, 10.425, 0.379], [5.652, 3.832, 0.106], [0.002, 3.435, 3.214], [4.054, 0.725, 1.995], [10.658, 0.779, 3.013], [10.293, 9.613, 7.128], [6.254, 5.856, 3.121], [9.454, 3.778, 6.2], [7.939, 1.656, 6.323], [9.791, 7.779, 9.069], [2.744, 6.153, 6.246], [10.293, 5.075, 1.347], [11.173, 2.433, 7.362], [10.663, 10.724, 0.462], [6.903, 2.099, 1.859], [8.17, 0.578, 3.639], [5.506, 10.135, 6.952], [3.741, 5.52, 1.0], [7.277, 4.956, 5.425], [8.365, 3.192, 3.802], [9.054, 1.991, 8.334], [1.54, 1.233, 2.716], [0.613, 9.561, 5.273], [1.918, 2.384, 8.171], [3.139, 3.167, 1.906], [4.161, 2.934, 9.24], [11.417, 2.562, 1.049], [2.638, 5.273, 3.435], [9.784, 10.409, 4.603], [3.603, 9.834, 2.751], [2.394, 1.528, 10.652], [10.819, 7.251, 2.718], [1.889, 4.073, 10.204], [4.368, 7.561, 8.212], [6.975, 0.207, 8.49], [0.168, 8.719, 10.491], [6.04, 1.954, 4.329], [3.868, 8.371, 10.645], [9.49, 5.534, 4.195], [7.866, 9.385, 8.135], [0.299, 6.141, 4.855], [2.356, 10.968, 0.588], [5.871, 9.86, 9.659], [3.388, 10.83, 9.822], [8.37, 6.93, 1.968], [8.008, 2.581, 11.105], [6.569, 2.836, 8.32], [0.751, 11.21, 10.087], [6.17, 6.395, 0.581], [11.518, 5.998, 10.092], [3.471, 2.037, 4.268], [4.853, 4.272, 4.731], [4.989, 4.828, 7.59], [10.194, 1.226, 5.485], [2.281, 6.568, 9.381], [0.758, 4.751, 7.992], [1.486, 3.581, 5.803], [4.645, 5.841, 10.212], [9.91, 10.343, 9.6], [9.999, 7.323, 0.066], [7.747, 4.487, 1.382], [5.416, 6.784, 5.411], [10.027, 7.945, 5.182], [4.632, 2.417, 6.596], [1.22, 4.892, 1.282]], "Si": [[5.964, 5.462, 4.642], [7.113, 3.178, 0.616], [10.813, 7.452, 10.305], [7.143, 5.915, 1.78], [11.165, 10.25, 10.693], [2.603, 2.724, 9.596], [7.528, 1.58, 7.882], [11.507, 4.099, 1.685], [10.712, 9.413, 5.559], [3.081, 1.773, 2.714], [10.558, 6.748, 4.277], [3.737, 10.797, 1.538], [9.438, 9.287, 8.44], [4.528, 9.864, 10.519], [4.768, 2.661, 4.997], [9.9, 6.651, 1.516], [7.365, 1.969, 3.414], [0.075, 1.886, 2.564], [9.671, 0.339, 4.252], [2.708, 4.72, 1.923], [5.042, 5.335, 0.062], [2.205, 11.54, 10.708], [8.685, 4.331, 4.909], [3.787, 7.102, 9.66], [6.477, 10.28, 8.169], [5.061, 3.244, 7.936], [0.88, 3.266, 7.272], [1.224, 5.352, 9.421], [9.631, 2.192, 6.706]], "Ti": [[4.391, 6.364, 6.864], [1.788, 5.206, 5.033]]}}, "run_times": ["melt and quench on the learned potential PET-MAD-S 1.6 (with VASP's single points, to correct its pressure), 6 runs (99 to 102 atoms): 6,884 to 8,413 s each on 4 vCPUs (AMD EPYC).", "r²SCAN+rVV10 relaxation in VASP, 6 runs (99 to 102 atoms): 276 to 1,702 s each on 16 vCPUs (AMD EPYC, Intel Xeon).", "r²SCAN response to a field in VASP, 4 runs (99 to 102 atoms): 1,676 to 3,079 s each on 16 vCPUs (AMD EPYC).", "r²SCAN+rVV10 force constants in VASP, 4 runs (99 to 102 atoms): 625 to 1,249 s each on 16 vCPUs (AMD EPYC, Intel Xeon).", "r²SCAN+rVV10 elastic constants in VASP, 6 runs (99 to 102 atoms): 979 to 2,275 s each on 16 vCPUs (AMD EPYC, Intel Xeon).", "HSE06 levels in VASP, 4 runs (99 to 102 atoms): 159 to 262 s each on 16 vCPUs (AMD EPYC).", "r²SCAN optical spectrum in VASP, 4 runs (99 to 102 atoms): 933 to 1,387 s each on 16 vCPUs (AMD EPYC).", "r²SCAN response to a field in VASP (again, by damped steps, as the Born charges had missed their sum rule) (99 atoms): 2,478 s on 16 vCPUs (AMD EPYC)."]}